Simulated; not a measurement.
{"formula": "CaBi2Ta2O9", "space_group": "Cmc2_1", "property": "spontaneous polarisation and its reversal", "method": {"name": "r²SCAN, by the Berry phase along a path from a relaxed non-polar structure, at 0 K", "program": "The DFT code, with our own scripts for that structure, the path, the branch and the barrier", "known_error": "In our tests on 22 ferroelectric phases, the polarisation at 0 K was typically 28% from the one measured at finite temperature and usually too high, by half or more in all five with barriers under 5 meV per atom. At worst it was 6.6 times the measured one in SrBi₂Ta₂O₉ and 3.5 times in Sn₂P₂S₆, or 1.9 and 2.3 times other published values, which we took up only after seeing those misses. No measurement tests the barrier or the field."}, "notes": ["The polarisation is the change from the reference, a non-polar structure halfway to the reversed crystal, on the one branch that the Berry phase follows over 7 points of a path from there to the crystal, which are interpolated and not relaxed. It is the charge that this route carries, and one that moves other atoms, or turns whole molecules, can give another size or the opposite sign.", "The reference was relaxed with its symmetry held, and is given with its own axes, origin and order of sites.", "The shifts of the crystal's sites run from the reference to the crystal, and are measured from the mean of the O atoms.", "The reference is the top of the path. Another route could be easier.", "The ideal field comes from the path's steepest slope of the energy against the polarisation, with the whole crystal turning over at once. Real crystals switch at far lower fields, by moving the walls between domains, if they don't break down first.", "Where a cation has a lone pair, as Pb, Bi and Sn can, r²SCAN can greatly overstate the polar distortion, as it did in PbTiO₃ and Sn₂P₂S₆.", "The values leave out spin–orbit coupling.", "The remaining notes are on the crystal's structure and ground state.", "With spin–orbit coupling a gap in r²SCAN is usually too narrow, so it needn't be nearer the real one than the gap without."], "caution": "The crystal's structure or ground state is in some doubt; see the notes after the results.", "values": {"spontaneous_polarisation_μC_per_cm2": 41.4, "switching_barrier_upper_bound_meV_per_atom": 12.5, "polar_well_depth_upper_bound_meV_per_atom": 12.5, "ideal_switching_field_upper_bound_MV_per_cm": 5.5, "its_components_along_the_axes_μC_per_cm2": {"c": 41.4}, "quanta_between_branches_μC_per_cm2": {"c": 23.5}, "shifts_along_the_polarisation_Å": {"Ca": 0.22, "Bi": 0.45, "Ta": 0.04, "O1": -0.16, "O2": 0.14, "O3": -0.32, "O4": -0.04, "O5": 0.3}, "reference_band_gap_eV": 2.97, "reference_energy_above_the_crystal_meV_per_atom": 12.5, "reference_structure": {"space_group": "Cmcm", "cell": {"a": 24.957, "b": 5.491, "c": 5.497}, "sites": [["Ca", "4c", 0, 0.2466, 0.25], ["Bi", "8g", 0.1992, 0.2142, 0.25], ["Ta", "8g", 0.0819, 0.752, 0.25], ["O", "4c", 0, 0.6698, 0.25], ["O", "8e", 0.0603, 0, 0], ["O", "8e", 0.2493, 0, 0], ["O", "8e", 0.4127, 0, 0], ["O", "8g", 0.1547, 0.8397, 0.25]]}}, "structure": {"cell": {"a": 25.101, "b": 5.435, "c": 5.491}, "sites": [["Ca", "4a", 0, 0.2447, 0], ["Bi", "8b", 0.1989, 0.2213, 0.0418], ["Ta", "8b", 0.0815, 0.2525, 0.4659], ["O", "4a", 0, 0.3274, 0.4297], ["O", "8b", 0.0615, 0.0371, 0.7342], ["O", "8b", 0.0858, 0.4483, 0.1515], ["O", "8b", 0.1543, 0.1722, 0.4522], ["O", "8b", 0.251, 0.484, 0.2635]], "relaxed_in": "r²SCAN", "starting_structure": "a measured one from the Crystallography Open Database"}, "ground_state": {"method": "r²SCAN", "program": "dft", "energy_above_hull_meV_per_atom": 0, "magnetic_order": "none"}, "notes_on_the_results": {"notes": ["The path has a gap at every point that was calculated.", "Another reference, in space group Cmce, lies 27.6 meV per atom above the crystal. Its unrelaxed path's barrier is 27.6 meV per atom. It gives the same polarisation.", "The remaining notes are on the crystal's structure and ground state.", "Learned potentials relaxed some other structures of this formula and put them higher, and DFT didn't calculate them, so one may still be lower.", "Without spin–orbit coupling, a wide gap in r²SCAN of an oxide of Bi is typically within about 10% of the measured edge of absorption."]}, "run_times": {"this_property": ["r²SCAN relaxation, 3 runs (28 atoms): from 12 s (100 k-points, 2 steps) to 16 s (36 k-points, 8 steps) on 16 vCPUs (AMD EPYC), summing to 41 s.", "r²SCAN single point (28 atoms, 100 k-points): 13 s on 16 vCPUs (AMD EPYC).", "r²SCAN single point with band energies, 4 runs (28 atoms, 36 k-points): from 8 s (bands at 15 k-points) to 16 s (bands at 44 k-points) on 16 vCPUs (AMD EPYC), summing to 51 s.", "r²SCAN single point with band energies (28 atoms, 36 k-points, bands at 8 k-points): 21 s on 4 vCPUs (AMD EPYC).", "r²SCAN single point with Berry-phase polarisation, 13 runs (28 atoms, 5×5×5 k-mesh): 46 s to 2.1 min each on 16 vCPUs, summing to 15 min.", "Together these used 4.6 vCPU-hours."]}}